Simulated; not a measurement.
{"formula": "Dy3Si2O6Cl5", "space_group": "C2/m", "property": "band gap under pressure", "method": {"name": "r²SCAN, from cells of slightly less and more volume with the shape and atoms relaxed, at 0 K", "program": "our DFT code", "known_error": "In our tests of r²SCAN on nine mostly stiff crystals without moments, the gap's dE/d ln V was on average 1.0 eV from the measured one and its dE/dP 7 meV per GPa, though a soft crystal's error per GPa can be many times that; none of those tests used our PAW files with 4f in the core."}, "notes": ["The remaining notes are on the crystal's structure and ground state.", "Dy is calculated as trivalent, with its 4f electrons held in the core, so their moment and levels are left out. Its PAW file is pslibrary's, regenerated with an added f projector that was set by agreement with VASP.", "The gap in r²SCAN is usually too narrow, but the 4f levels that are left out, above all Pr's and Tb's, can really lie inside a wide gap, and make the real one narrower still."], "caution": "Some of these results are doubtful; see the notes after them.", "values": {"gap_slope_with_pressure_meV_per_GPa": null, "gap_slope_with_log_volume_eV": null, "least_direct_gap_slope_with_log_volume_eV": null, "hydrostatic_bulk_modulus_GPa": 59.6}, "structure": {"cell": {"a": 10.559, "b": 10.37, "c": 11.607, "beta": 103.25}, "sites": [["Dy", "4e", 0.25, 0.25, 0], ["Dy", "8j", 0.167, 0.2487, 0.6696], ["Si", "8j", 0.0364, 0.1455, 0.1446], ["O", "4g", 0, 0.1409, 0], ["O", "4i", 0.0483, 0, 0.1955], ["O", "8j", 0.0876, 0.2197, 0.8281], ["O", "8j", 0.1747, 0.2185, 0.1718], ["Cl", "4i", 0.2209, 0, 0.6651], ["Cl", "4i", 0.3126, 0, 0.0028], ["Cl", "4i", 0.3767, 0, 0.3578], ["Cl", "8j", 0.1054, 0.2207, 0.4201]], "relaxed_in": "r²SCAN", "starting_structure": "a calculated one from the Materials Project"}, "ground_state": {"method": "r²SCAN", "program": "our DFT code", "energy_above_hull_meV_per_atom": 0, "band_gap_eV": 5.26, "magnetic_order_without_4f_moments": "none"}, "notes_on_the_results": {"notes": ["With 2% less and more volume (steps of 0.02 in ln V), and the shape and atoms relaxed, the pressure changes by +1.22 and −1.17 GPa, which is a bulk modulus of 59.6 GPa. Each 1% of volume changes a by 0.20%, b by 0.45% and c by 0.33%, and the angles too.", "The r²SCAN gap changes by +44 meV when squeezed and by −61 meV when stretched. Those make no single slope. The squeezed side alone gives a dE/d ln V of −2.19 eV and the stretched side −3.04, and neither counts as a result.", "The least direct gap changes by +60 meV when squeezed and by −81 meV when stretched. Those make no single slope. The squeezed side alone gives a dE/d ln V of −2.98 eV and the stretched side −4.05, and neither counts as a result."]}, "run_times": {"this_property": ["Our DFT code, r²SCAN relaxation in a fixed cell, 9 runs (32 atoms, 72 k-points): from 28 s (3 steps) to 47 s (4 steps) on 16 vCPUs (AMD EPYC), summing to 6.0 min.", "Our DFT code, r²SCAN single point with band energies, 3 runs (32 atoms, 18 k-points, bands at 32 k-points): 16 to 17 s each on 16 vCPUs (AMD EPYC), summing to 50 s.", "Together these used 1.8 vCPU-hours."]}}